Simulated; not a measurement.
{"formula": "CaSeO4", "space_group": "P2_1/c", "property": "effective masses", "method": {"name": "r²SCAN without spin–orbit coupling or phonons, as the bare bands' conductivity masses, averaged over each edge's carriers at 300 K", "program": "The DFT code and BoltzTraP2 26.3.1", "known_error": "We have no test on bands as narrow as its holes', whose masses depend strongly on the functional, and whose real carriers often hop as small polarons, while in our tests the electrons' masses of 12 semiconductors were 8% off HSE06's."}, "notes": ["A carrier's mass is the harmonic mean over directions.", "The distance to the next band is the least at one k-point, among the states within 0.1 eV of the edge.", "The remaining notes are on the crystal's structure and ground state.", "A real form can lie above another if it is made at high pressure or temperature. DFT can also misrank two forms, as r²SCAN puts rutile above anatase, and hcp Co above bcc.", "The gap in r²SCAN is typically 20 to 30% too narrow, by our tests."], "caution": "The crystal's structure or ground state is in some doubt; see the notes after the results.", "structure": {"cell": {"a": 6.691, "b": 7.088, "c": 8.316, "beta": 127.12}, "sites": [["Ca", "4e", 0.1876, 0.149, 0.2788], ["Se", "4e", 0.3107, 0.6621, 0.195], ["O", "4e", 0.1197, 0.6546, 0.607], ["O", "4e", 0.1772, 0.5008, 0.2438], ["O", "4e", 0.3432, 0.6018, 0.0208], ["O", "4e", 0.3993, 0.2095, 0.1131]], "relaxed_in": "r²SCAN", "starting_structure": "a calculated one from the Materials Project"}, "values": {"electron_mass_mₑ": 0.58, "electron_masses_by_direction_mₑ": {"normal to the bc plane": 0.55, "along b": 0.57, "along c": 0.62}, "electron_density_of_states_mass_mₑ": 0.56, "effective_density_of_conduction_states_at_300_K_per_cm3": 1.1e+19, "conduction_bottom_at": "Γ", "distance_to_the_next_conduction_band_eV": 1.11, "hole_mass_mₑ": 9.3, "hole_masses_by_direction_mₑ": {"at 13° from the normal to the ab plane": 6.8, "along b": 7.7, "at 13° from a": 22}, "hole_density_of_states_mass_mₑ": 9.6, "effective_density_of_valence_states_at_300_K_per_cm3": 7.5e+20, "valence_top_at": "Γ", "distance_to_the_next_valence_band_eV": 0.0}, "ground_state": {"method": "r²SCAN", "program": "dft", "energy_above_hull_meV_per_atom": 8, "magnetic_order": "none"}, "notes_on_the_results": {"notes": ["The remaining notes are on the crystal's structure and ground state.", "The crystal lies 8 meV per atom above another structure of this formula, one from the Materials Project in space group Cmce."]}, "run_times": {"this_property": ["r²SCAN single point with band energies, 5 runs (24 atoms, 36 k-points): from 12 s (bands at 57 k-points) to 44 s (bands at 245 k-points) on 16 vCPUs, summing to 2.1 min.", "BoltzTraP2, band interpolation and Boltzmann transport (24 atoms, 8 bands, 535 irreducible k-points): 6 s on 4 vCPUs (AMD EPYC).", "Together these used 33 vCPU-minutes."]}}